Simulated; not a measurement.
{"formula": "La3Au2O", "space_group": "C2/c", "property": "relaxed structure and formation energy", "method": {"name": "r²SCAN", "program": "our DFT code", "known_error": "On alloys and other crystals with few anions or none in our tests, it missed measured formation enthalpies by 0.05 eV per atom and volumes by 1.5% on average. Its competing phases and elements may have used any of our builds. Put on one zero, their energies agreed within 0.13 meV per atom in nine of ten, but about one magnetic run in fifty ended in another state."}, "notes": ["A learned potential took the relaxation's first steps, and DFT finished it. No distortion of lower symmetry was looked for, except any that an order of spins or orbitals brings, so the crystal may be unstable against one.", "The values with spin–orbit coupling rest on a further run, with no atom moved. All the others leave it out. In our tests on six compounds, our DFT code and VASP differed by 0.01 eV per atom on average in the coupling's effect on the formation energy.", "The hull is built from a list of measured and predicted phases of these elements, in the same method. Most of those were relaxed by a learned potential and then loosely by DFT, which in a few left the potential's cell as it was.", "In our tests the cohesive energies of 22 transition metals missed by 0.4 eV per atom on average, and a compound carries its elements' errors in proportion.", "The states at the Fermi level are averaged over about 0.1 eV.", "A label such as La1 counts that element's sites, in the structure's order.", "The formation energy is relative to double hcp La, fcc Au and O₂ molecules.", "Our list of phases has no other structure of this formula, so none was compared."], "structure": {"cell": {"a": 11.885, "b": 7.342, "c": 7.445, "beta": 106.01}, "sites": [["La", "4e", 0, 0.0929, 0.25], ["La", "8f", 0.139, 0.4351, 0.9773], ["Au", "8f", 0.1735, 0.1762, 0.6449], ["O", "4e", 0, 0.4133, 0.25]], "relaxed_in": "r²SCAN", "before_relaxation": {"source": "a calculated one from the Alexandria database", "space_group": "C2/c", "cell": {"a": 11.966, "b": 7.356, "c": 7.533, "beta": 106.44}, "sites": [["La", "4e", 0, 0.0935, 0.25], ["La", "8f", 0.1394, 0.4364, 0.9736], ["Au", "8f", 0.1733, 0.1755, 0.6483], ["O", "4e", 0, 0.4121, 0.25]]}}, "values": {"formation_energy_eV_per_atom": -1.535, "energy_above_hull_meV_per_atom": 93, "cohesive_energy_eV_per_atom": 5.12, "band_gap_eV": 0.0, "states_at_fermi_level_per_eV_per_atom": 0.71, "unenhanced_sommerfeld_coefficient_mJ_per_K2_per_mol_of_atoms": 1.67, "density_g_per_cm3": 8.79, "volume_Å3_per_atom": 26.02, "magnetic_order": "none", "formation_energy_with_spin_orbit_eV_per_atom": -1.55, "band_gap_with_spin_orbit_eV": 0.0, "states_at_fermi_level_with_spin_orbit_per_eV_per_atom": 0.69, "dimensions_of_bonding": 3, "is_polar": false, "nearest_neighbours_Å": {"La–O": 2.3, "La–Au": 3.1}, "neighbours": {"La1": "1 O at 2.35 Å, 4 Au (2 at 3.11 and 2 at 3.15 Å) and 6 La (2 at 3.88, 2 at 3.96 and 2 at 4.01 Å)", "La2": "2 O at 2.30 and 2.95 Å, 4 Au at 3.10 to 3.23 Å and 7 La at 3.54 to 4.03 Å", "Au": "6 La at 3.10 to 3.23 Å and 1 Au at 3.36 Å", "O": "5 La (2 at 2.30, 1 at 2.35 and 2 at 2.95 Å) [distorted OLa₅ trigonal bipyramid]"}, "lowest_mixture_of_other_formulas": [{"formula": "LaAu", "space_group": "Cmcm", "share_of_atoms": 0.556, "formation_energy_eV_per_atom": -0.9, "structure_is_from": "the Materials Project"}, {"formula": "La2O3", "space_group": "P-3m1", "share_of_atoms": 0.278, "formation_energy_eV_per_atom": -3.683, "structure_is_from": "the Materials Project"}, {"formula": "La2Au", "space_group": "Pnma", "share_of_atoms": 0.167, "formation_energy_eV_per_atom": -0.632, "structure_is_from": "the Materials Project"}], "energy_above_that_mixture_meV_per_atom": 93}, "notes_on_the_results": {"notes": ["No lower state came from starting with parallel or opposed spins."]}, "run_times": {"relaxation_and_ground_state": ["The learned potential PET-MAD, first guess at the structure, which DFT may not use (12 atoms): 19 s on 4 vCPUs (AMD EPYC).", "Our DFT code, r²SCAN single point, 3 runs (12 atoms): from 19 s (100 k-points, light settings) to 63 s (30 k-points, spin-polarised) on 4 vCPUs (Intel Xeon), summing to 1.7 min.", "Our DFT code, r²SCAN single point, 10 runs: from 12 s (12 atoms, 100 k-points, spin-polarised, light settings) to 35 s (24 atoms, 72 k-points, spin-polarised, light settings) on 16 vCPUs (AMD EPYC), summing to 3.3 min.", "Our DFT code, r²SCAN relaxation (12 atoms, 144 k-points, 7 steps): 28 s on 16 vCPUs (AMD EPYC).", "Our DFT code, r²SCAN single point with band energies (12 atoms, 144 k-points, bands at 207 k-points): 27 s on 16 vCPUs (AMD EPYC).", "Our DFT code, r²SCAN single point with density of states (12 atoms, 75 k-points, 600-point k-mesh for the density of states): 19 s on 16 vCPUs (AMD EPYC).", "Our DFT code, r²SCAN+SOC single point with density of states (12 atoms, 75 k-points, 600-point k-mesh for the density of states): 80 s on 16 vCPUs (AMD EPYC).", "Together these used 1.7 vCPU-hours."]}}